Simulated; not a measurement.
{"formula": "SrO", "space_group": "Fm-3m", "property": "the electronic and static permittivities, Born charges and optical vibrations at Γ", "method": {"name": "the dielectric response, starting from the crystal as relaxed in r²SCAN0", "program": "our DFT code", "run_in": "r²SCAN0", "as_run": ["Our DFT code calculated the response to a field and the vibrations at Γ by perturbation theory in r²SCAN0, for the relaxed crystal."], "by_quantity": ["birefringence: r²SCAN0, of the electrons alone, at long wavelengths; in size", "refractive index: r²SCAN0, of the electrons alone, at long wavelengths"], "in_general": "Perturbation theory gives the electronic permittivity and, except in most magnets, the Born charges. Where it can't take the ground state's functional, another stands in. Harmonic vibrations give the ions' part. Against measurements, r²SCAN's electronic permittivity was typically 5% off (HSE06's 2%), at worst 31% high or 66% low, and the top frequency 3%. Across 120 crystals, r²SCAN's static permittivity was typically 4% off below 20, and 21% above. Our DFT code gives the electrons' response and force constants. A repeat uses VASP. Our own scripts take slopes where runs give only forces or Berry phases, impose symmetry and sum rules, find the modes, and apply Gonze and Lee's formulas."}, "notes": ["Our DFT code calculated the response to a field and the vibrations at Γ by perturbation theory in r²SCAN0, for the relaxed crystal."], "structure": {"cell": {"a": 5.137}, "sites": [["Sr", "4a", 0, 0, 0], ["O", "4b", 0.5, 0.5, 0.5]], "relaxed_in": "r²SCAN0", "starting_structure": "a measured one from the Crystallography Open Database"}, "values": {"electronic_permittivity": 3.23, "static_permittivity": 15.3, "refractive_index": 1.797, "birefringence": 0, "lowest_optical_vibration_at_Γ_in_cm⁻¹": 224, "highest_vibration_at_Γ_without_the_longitudinal_shift_in_cm⁻¹": 224, "highest_vibration_at_Γ_with_the_longitudinal_shift_in_cm⁻¹": 489}, "notes_on_the_results": {"notes": ["Electronic permittivity ε∞, with the ions held: 3.23. Well below the gap and above the vibrations, the mean gives a refractive index of 1.797.", "Born charges in e, as means over directions: Sr +2.38, O −2.38.", "Static permittivity, with the ions free and the cell held: 15.3. The ions' part comes from the vibration at 224 cm⁻¹, whose kinetic energy is 85% O and 15% Sr.", "Optical vibrations at Γ, without the longitudinal shift, in cm⁻¹: 224* (×3). Those marked * are infrared-active. With the field that a long polar wave brings, the highest frequency in any direction is 489 cm⁻¹."]}, "run_times": {"this_calculation": ["Our DFT code, r²SCAN0 DFPT Γ-point phonons with their ground state (2 atoms, 7×7×7 k-mesh): 13 s on 16 vCPUs (Intel Xeon).", "Our DFT code, r²SCAN0 single point (2 atoms, 4×4×4 k-mesh): 5 s on 16 vCPUs (Intel Xeon).", "Our DFT code, r²SCAN0 DFPT permittivity and Born charges with their ground state, 2 runs (2 atoms): 4 s (4×4×4 k-mesh) and 29 s (7×7×7 k-mesh) on 16 vCPUs (Intel Xeon).", "Together these used 14 vCPU-minutes."]}}